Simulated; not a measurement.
{"formula": "Fe2Sn13", "space_group": "P-1", "property": "band gap", "method": {"name": "HSE06, without phonons or spin–orbit coupling", "program": "dft", "known_error": "In our tests HSE06 closed several narrow gaps, of up to 0.3 eV, and an optical one of 0.75 eV. A zero can also be false where the real crystal has a lower symmetry."}, "notes": ["The remaining notes are on the crystal's structure and ground state.", "r²SCAN puts the magnetic metals Cr, Fe and Co too low in energy beside many of their compounds, so one that has been made can seem unstable, most of all where that element is among its competing phases. r²SCAN puts grey tin, the reference for Sn, about 0.1 eV per atom too far below white tin, the metal (against the real difference in Mehl et al., arXiv:2010.07168). So a metal's formation energy can be about 0.1 eV too high for each Sn atom, as our fit to measured intermetallics also finds, with a wide scatter. That changes its energy above the hull only where elemental Sn is a competing phase.", "r²SCAN can give a metal moments that are too large, or that the real one lacks, and can choose the wrong order."], "caution": "The crystal's structure or ground state is in some doubt; see the notes after the results.", "structure": {"cell": {"a": 6.898, "b": 7.206, "c": 8.834, "alpha": 84.8, "beta": 113.57, "gamma": 93.16}, "sites": [["Fe", "2i", 0.0492, 0.1044, 0.271], ["Sn", "1a", 0, 0, 0], ["Sn", "2i", 0.0199, 0.5423, 0.8348], ["Sn", "2i", 0.1113, 0.1833, 0.5704], ["Sn", "2i", 0.2587, 0.7804, 0.3492], ["Sn", "2i", 0.3602, 0.873, 0.8792], ["Sn", "2i", 0.5213, 0.6161, 0.1911], ["Sn", "2i", 0.4169, 0.2384, 0.3127]], "relaxed_in": "r²SCAN", "starting_structure": "a calculated one from the Alexandria database"}, "values": {"band_gap_eV": 0.0}, "ground_state": {"method": "r²SCAN", "program": "dft", "energy_above_hull_meV_per_atom": 204, "band_gap_eV": 0.0, "band_gap_with_spin_orbit_eV": 0.0, "magnetic_order": "antiferromagnetic"}, "notes_on_the_results": {"notes": ["The remaining notes are on the crystal's structure and ground state.", "The crystal's relaxation moved far from the starting structure."]}, "run_times": {"this_property": ["HSE06 single point with band energies (30 atoms, 12 k-points, bands at 15 k-points, spin-polarised): 54 min on 32 vCPUs (AMD EPYC).", "HSE06 single point (30 atoms, 12 k-points, spin-polarised): 43 min on 32 vCPUs (AMD EPYC).", "Together these used 52 vCPU-hours."]}}